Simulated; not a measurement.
{"formula": "C11H9CuN2O6P", "space_group": "P-1", "property": "effective masses", "method": {"name": "r²SCAN+rVV10 without spin–orbit coupling or phonons, as the bare bands' conductivity masses, averaged over each edge's carriers at 300 K", "program": "The DFT code and BoltzTraP2 26.3.1"}, "notes": ["A carrier's mass is the harmonic mean over directions.", "The distance to the next band is the least at one k-point, among the states within 0.1 eV of the edge.", "A density-of-states mass is that of one band with both spins which would hold as many carriers.", "The moments are held in their order, which a real crystal may have lost at 300 K. Another order, even of nearly the same energy, can halve or double a heavy mass.", "Values are capped at 50 mₑ. A heavier mass is only rough, and the interpolation's noise can make it far too light.", "Coordinates of k are in the reciprocal axes of the conventional cell.", "The remaining notes are on the crystal's structure and ground state.", "r²SCAN binds monovalent Cu in oxides too weakly against divalent Cu and the metal, by about 0.1 eV for each Cu atom in our test against measurement. So it makes Cu₂O unstable against CuO and Cu, though the real one is stable.", "Without a U, the gap in r²SCAN+rVV10 of a compound with moments on an open d shell can be several times too narrow.", "r²SCAN+rVV10 can choose the wrong magnetic order, or give one to a crystal that really has none."], "caution": "Some of these results are doubtful; see the notes after them.", "values": {"electron_mass_mₑ": "over 50", "electron_masses_by_direction_mₑ": {"at 16° from [111]": 47, "at 9° from b": "over 50", "at 9° from [10−1]": "over 50"}, "electron_density_of_states_mass_mₑ": 12, "effective_density_of_conduction_states_at_300_K_per_cm3": 1e+21, "conduction_bottom_at": "zone-boundary point k = (0, 0.5, 0)", "distance_to_the_next_conduction_band_of_its_spin_eV": 0.06, "distance_to_the_conduction_bottom_of_the_other_spin_eV": 0.25, "hole_mass_mₑ": "over 50", "hole_masses_by_direction_mₑ": {"at 17° from [111]": 35, "at 18° from [1−10]": "over 50", "at 9° from [11−1]": "over 50"}, "hole_density_of_states_mass_mₑ": 11, "effective_density_of_valence_states_at_300_K_per_cm3": 9.6e+20, "valence_top_at": "Γ", "distance_to_the_next_valence_band_of_its_spin_eV": 0.0, "distance_to_the_valence_top_of_the_other_spin_eV": 0.34}, "structure": {"cell": {"a": 8.157, "b": 8.626, "c": 9.327, "alpha": 102.76, "beta": 104.67, "gamma": 105.66}, "sites": [["N", "2i", 0.061, 0.4647, 0.2823], ["N", "2i", 0.2717, 0.3644, 0.4666], ["H", "2i", 0.002, 0.8981, 0.3667], ["H", "2i", 0.1154, 0.5989, 0.9388], ["H", "2i", 0.159, 0.3158, 0.8942], ["H", "2i", 0.2552, 0.0305, 0.8768], ["H", "2i", 0.3725, 0.1729, 0.4858], ["H", "2i", 0.3668, 0.7296, 0.7457], ["H", "2i", 0.452, 0.932, 0.2147], ["H", "2i", 0.437, 0.6804, 0.234], ["H", "2i", 0.4442, 0.393, 0.1052], ["Cu", "2i", 0.1072, 0.2481, 0.2497], ["C", "2i", 0.0178, 0.7751, 0.3434], ["C", "2i", 0.0477, 0.4991, 0.8284], ["C", "2i", 0.0729, 0.344, 0.802], ["C", "2i", 0.1332, 0.7385, 0.4588], ["C", "2i", 0.1527, 0.5797, 0.4253], ["C", "2i", 0.2362, 0.8794, 0.6098], ["C", "2i", 0.2678, 0.5193, 0.533], ["C", "2i", 0.3742, 0.2955, 0.5484], ["C", "2i", 0.3687, 0.6071, 0.6888], ["C", "2i", 0.48, 0.3785, 0.7037], ["C", "2i", 0.4761, 0.5361, 0.7741], ["P", "2i", 0.2119, 0.9633, 0.0768], ["O", "2i", 0.0345, 0.8311, 0.9676], ["O", "2i", 0.1488, 0.912, 0.6998], ["O", "2i", 0.2074, 0.0703, 0.2273], ["O", "2i", 0.2975, 0.0868, 0.9924], ["O", "2i", 0.3408, 0.8619, 0.1208], ["O", "2i", 0.3974, 0.9556, 0.6298]], "relaxed_in": "r²SCAN+rVV10", "starting_structure": "a measured one from the Crystallography Open Database"}, "ground_state": {"method": "r²SCAN+rVV10", "program": "dft", "energy_above_hull_meV_per_atom": 196, "magnetic_order": "ferromagnetic", "kind_of_order_is_decided_in_this_method": false}, "notes_on_the_results": {"notes": ["Electrons, whose edge lies at the zone-boundary point k = (0, 0.5, 0): 46.6 mₑ at 16° from [111], 250 at 9° from b and 1600 at 9° from [10−1], with a harmonic mean of 120. Their density-of-states mass, that of one band with both spins which would hold as many carriers as all their valleys do, is 11.7 mₑ. At the edge's own wavevector, the next band of its spin lies 0.10 eV higher. Among the states within 0.1 eV of the edge, that vertical distance falls to about 0.06 eV. The other spin's edge lies about 0.25 eV higher.", "Holes, whose edge lies at Γ: 34.7 mₑ at 17° from [111], 71 at 18° from [1−10] and 190 at 9° from [11−1], with a harmonic mean of 62. Their density-of-states mass, that of one band with both spins which would hold as many carriers as all their valleys do, is 11.4 mₑ. At the edge's own wavevector, the next band of its spin lies 0.06 eV lower. Among the states within 0.1 eV of the edge, that vertical distance falls to zero. The other spin's edge lies about 0.34 eV lower.", "HSE06 puts the conduction bottom at zone-boundary point k = (0.5, 0, −0.5), so the electrons' masses may differ from these.", "HSE06 puts the valence top at zone-boundary point k = (0.5, −0.5, 0), so the holes' masses may differ from these.", "The gap of these bands, 1.91 eV, is well under HSE06's, 3.64, but HSE06 can overstate the gaps of such compounds, so either may be the nearer.", "A check of the slopes at some points suggests that the interpolation makes the holes about 12% too heavy.", "The remaining notes are on the crystal's structure and ground state.", "Its volume ends 5% smaller than in the measured structure from which it began. The calculation leaves out thermal and zero-point expansion.", "The magnetic order is undecided, since the lowest states are too close to rank with confidence.", "The gap depends on the order: in r²SCAN+rVV10 and on the same k-points, another state, with opposed spins and no net moment, has a gap that is 0.07 eV wider."], "on_the_method": {"known_error": "We have no test on magnets or on bands as narrow as its electrons' and holes', whose masses depend strongly on the functional, and whose real carriers often hop as small polarons."}}, "run_times": {"this_property": ["r²SCAN+rVV10 single point with band energies, 4 runs (60 atoms, 80 k-points, spin-polarised): from 67 s (bands at 51 k-points) to 2.4 min (bands at 320 k-points) on 16 vCPUs (AMD EPYC), summing to 7.0 min.", "BoltzTraP2, band interpolation and Boltzmann transport (60 atoms, 8 bands, 51 irreducible k-points): 4 s on 4 vCPUs (AMD EPYC).", "Together these used 1.9 vCPU-hours."]}}